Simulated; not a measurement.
{"formula": "Na2VO2(PO4)", "space_group": "P2_1/c", "property": "relaxed structure and formation energy", "method": {"name": "r²SCAN", "program": "dft", "known_error": "On oxides and halides in our tests, it missed measured formation enthalpies by 0.07 eV per atom and volumes by 1% on average. Its competing phases and elements may have used any of our builds. Put on one zero, their energies agreed within 0.13 meV per atom in nine of ten, but about one magnetic run in fifty ended in another state."}, "notes": ["The hull is built from a list of measured and predicted phases of these elements, in the same method. Most of those were relaxed by a learned potential and then loosely by DFT, which in a few left the potential's cell as it was.", "In our tests the cohesive energies of 22 transition metals missed by 0.4 eV per atom on average, and a compound carries its elements' errors in proportion.", "A label such as Na1 counts that element's sites, in the structure's order.", "The formation energy is relative to bcc Na, bcc V, black P (measured enthalpies usually start from red P or else from white P, which lies higher) and O₂ molecules.", "In a chromate or an alkali metal's vanadate, the gap in r²SCAN can be too wide, as four were by 15 to 23% in our tests."], "structure": {"cell": {"a": 6.15, "b": 12.471, "c": 8.052, "beta": 119.2}, "sites": [["Na", "4e", 0.1032, 0.1429, 0.4214], ["Na", "4e", 0.258, 0.0762, 0.0683], ["V", "4e", 0.4131, 0.7176, 0.6227], ["P", "4e", 0.2159, 0.6116, 0.8051], ["O", "4e", 0.0793, 0.5067, 0.7443], ["O", "4e", 0.0983, 0.6961, 0.6429], ["O", "4e", 0.2291, 0.6543, 0.9899], ["O", "4e", 0.3129, 0.2259, 0.2619], ["O", "4e", 0.4062, 0.6448, 0.453], ["O", "4e", 0.4815, 0.608, 0.8231]], "relaxed_in": "r²SCAN", "before_relaxation": {"source": "a measured one from the Crystallography Open Database", "space_group": "P2_1/c", "cell": {"a": 6.181, "b": 12.436, "c": 8.128, "beta": 119.65}, "sites": [["Na", "4e", 0.1032, 0.1399, 0.4245], ["Na", "4e", 0.2659, 0.0712, 0.0713], ["V", "4e", 0.4071, 0.7167, 0.622], ["P", "4e", 0.212, 0.6117, 0.8042], ["O", "4e", 0.0458, 0.5075, 0.7421], ["O", "4e", 0.096, 0.6977, 0.6446], ["O", "4e", 0.2278, 0.6533, 0.988], ["O", "4e", 0.3181, 0.2268, 0.2609], ["O", "4e", 0.4044, 0.6424, 0.4568], ["O", "4e", 0.4748, 0.6057, 0.8218]]}}, "values": {"formation_energy_eV_per_atom": -2.46, "energy_above_hull_meV_per_atom": 0, "cohesive_energy_eV_per_atom": 5.18, "band_gap_eV": 3.65, "gap_is_direct": true, "least_direct_gap_eV": 3.65, "density_g_per_cm3": 2.76, "volume_Å3_per_atom": 13.48, "magnetic_order": "none", "dimensions_of_bonding": 3, "is_polar": false, "nearest_neighbours_Å": {"P–O": 1.5, "V–O": 1.62, "Na–O": 2.28}, "neighbours": {"Na1": "7 O (5 at 2.28 to 2.48 and 2 at 2.90 to 3.11 Å)", "Na2": "7 O (5 at 2.32 to 2.51 and 2 at 2.94 to 3.18 Å) [2 more O at 3.55 to 3.62 Å]", "V": "5 O (2 at 1.62 to 1.63 and 3 at 1.95 to 2.04 Å, the nearest two 108° apart) [distorted VO₅ square pyramid]", "P": "4 O at 1.50 to 1.57 Å", "O1": "1 P at 1.50 Å and 3 Na (1 at 2.31, 1 at 2.41 and 1 at 2.51 Å)", "O2": "1 P at 1.56 Å, 1 V at 2.04 Å and 2 Na at 2.28 and 2.51 Å", "O3": "1 P at 1.54 Å, 1 V at 1.95 Å (P–O–V 124°) and 1 Na at 2.48 Å", "O4": "1 V at 1.63 Å and 3 Na (1 at 2.35, 1 at 2.45 and 1 at 2.90 Å)", "O5": "1 V at 1.62 Å and 3 Na (1 at 2.32, 1 at 3.11 and 1 at 3.18 Å)", "O6": "1 P at 1.57 Å, 1 V at 2.00 Å (P–O–V 96°) and 2 Na at 2.41 and 2.94 Å"}, "shortest_distances_of_other_pairs_Å": {"Na–P": 3.03, "Na–Na": 3.39, "Na–V": 3.46}, "lowest_mixture_of_other_formulas": [{"formula": "Na3V2O5(PO4)", "space_group": "P1", "share_of_atoms": 0.75, "formation_energy_eV_per_atom": -2.475, "structure_is_from": "the Materials Project"}, {"formula": "NaPO3", "space_group": "P-1", "share_of_atoms": 0.25, "formation_energy_eV_per_atom": -2.407, "structure_is_from": "the Materials Project"}], "energy_above_that_mixture_meV_per_atom": -1}, "measured": ["Measured at 296 K: a = 6.181 Å, b = 12.436 Å, c = 8.128 Å and β = 119.65° (Korthuis et al., Chemistry of Materials, 1993; COD 4002688). The relaxed volume is 0.7% smaller. In the measured cell, the relaxed fractional coordinates put every atom within 0.20 Å of its measured place.", "Measured: volume 13.57 Å³/atom (296 K, diffraction)."], "notes_on_the_results": {"notes": ["DFT reaches this structure both by itself and after a learned potential has taken the relaxation's first steps. No distortion of lower symmetry was looked for, except any that an order of spins or orbitals brings, so the crystal may be unstable against one.", "Through its 7 O, Na1 shares edges with 3 Na and 2 V, and corners with 4 Na, 2 V and 4 P. Through its 7 O, Na2 shares edges with 5 Na, 1 V and 2 P, and corners with 2 Na and 3 V. Through its 5 O, V shares edges with 3 Na and 1 P, and corners with 5 Na and 1 P. Through its 4 O, P shares edges with 2 Na and 1 V, and corners with 4 Na and 1 V.", "Another structure of this formula, one from the Materials Project in space group Pna2_1, lies 7 meV per atom above the crystal.", "The relaxed crystal is itself among the listed phases, one from the Materials Project, and the Materials Project or the COD lists a sample in its space group.", "No moments survive from a start with parallel spins.", "The band gap is direct, at the zone-boundary point k = (0.5, 0, 0). The conduction bands are as low at Γ, to within 0.01 eV. Here k is in the reciprocal axes of the conventional cell."]}, "run_times": {"relaxation_and_ground_state": ["The learned potential PET-OMat, first guess at the structure, which DFT may not use (40 atoms): 9 s on 4 vCPUs (Intel Xeon).", "r²SCAN single point, 3 runs (40 atoms): from 14 s (20 k-points, spin-polarised) to 17 s (90 k-points) on 16 vCPUs (AMD EPYC), summing to 46 s.", "r²SCAN relaxation, 2 runs (40 atoms): 14 s (12 k-points, 6 steps) and 16 s (20 k-points, 8 steps) on 16 vCPUs (AMD EPYC).", "r²SCAN single point with band energies, 2 runs (40 atoms, 18 k-points): 12 s (bands at 10 k-points) and 28 s (bands at 59 k-points) on 16 vCPUs (AMD EPYC).", "Together these used 32 vCPU-minutes."]}}